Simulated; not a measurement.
{"formula": "MnGaAlSe4", "space_group": "I-4", "property": "refractive index and optical absorption", "method": {"name": "r²SCAN+rVV10 by independent particles, moved to HSE06's gap, without excitons, local fields, phonons or spin–orbit coupling", "program": "dft", "known_error": "We have no test on magnets, and in our tests on 54 other crystals with direct gaps over 1.2 eV, it missed the refractive index measured below the gap by 3% on average."}, "notes": ["In a magnet one shift for all transitions is crude, and those within an ion's own shell, which colour many such crystals, are missing.", "The onsets share the error of HSE06's gap. In our tests on eight chalcogenides of divalent manganese, HSE06 missed the measured gap by 0.3 eV on average, and was about 1 eV too narrow in the one oxide.", "The remaining notes are on the crystal's structure and ground state.", "Without a U, the gap in r²SCAN+rVV10 of a compound with moments on an open d shell can be several times too narrow.", "r²SCAN+rVV10 can choose the wrong magnetic order, or give one to a crystal that really has none."], "caution": "Some of these results are doubtful; see the notes after them.", "structure": {"cell": {"a": 5.668, "c": 10.735}, "sites": [["Mn", "2a", 0, 0, 0], ["Ga", "2b", 0, 0, 0.5], ["Al", "2c", 0, 0.5, 0.25], ["Se", "8g", 0.2343, 0.2471, 0.6352]], "relaxed_in": "r²SCAN+rVV10", "starting_structure": "a calculated one from the Open Quantum Materials Database"}, "values": {"refractive_index_at_long_wavelengths": 2.44, "electronic_permittivity": 5.93, "refractive_index_at_589_nm": 2.58, "refractive_index_at_589_nm_by_polarisation": {"across c": 2.59, "along c": 2.58}, "birefringence_at_long_wavelengths": 0.01, "birefringence_at_589_nm": 0.012, "abbe_number": 12, "onset_of_direct_absorption_at_1_per_μm_eV": 3.05, "onset_above_band_gap_eV": 0.08, "onset_of_direct_absorption_at_10_per_μm_eV": 3.49, "direct_absorption_at_589_nm_per_μm": 0, "efficiency_of_an_ideal_solar_cell_0.5_μm_thick_by_direct_absorption_percent": 4.0}, "ground_state": {"method": "r²SCAN+rVV10", "program": "dft", "energy_above_hull_meV_per_atom": 0, "magnetic_order": "antiferromagnetic"}, "notes_on_the_results": {"notes": ["Every transition is moved up by 0.72 eV, which makes the least direct gap 3.01 eV, as in HSE06. The band gap in HSE06 is 2.97 eV, and without phonons nothing is absorbed between the two.", "The transition across r²SCAN+rVV10's least direct gap is allowed: its Kane energy 2|p|²/m is 1.30 eV, as a mean over polarisations (1.2 across c and 1.5 along c). Another strong transition lies only 0.09 eV higher, and isn't counted.", "Some polarisation reaches 1 per μm at 3.02 eV, and at 3.12 eV all of them do, a spread of 0.10 eV. By axis, it is first reached at 3.06 eV across c and 3.04 eV along c.", "Up to 10 eV, the mean ε₂, smoothed, has a peak of 9.5 at 6.8 eV.", "Sunlight (AM1.5G) offers 2.0 mA/cm² above the band gap of 2.97 eV, of which a film 500 nm thick on a mirror, with no reflection at its front, absorbs 1.6. With only the radiative loss of a perfect absorber with that gap, a film's efficiency would be 4.0%.", "The order of its spins splits polarisations that the given structure makes alike, so the spread of the onsets is unsure, and the birefringence may owe something to that order."]}, "run_times": {"this_property": ["HSE06 single point with band energies (14 atoms, 24 k-points, bands at 7 k-points, spin-polarised): 99 s on 16 vCPUs (AMD EPYC).", "r²SCAN+rVV10 single point with independent-particle optics, 2 runs (14 atoms, 128 k-points, spin-polarised): 75 s (1 k-point for the optics, 35 empty bands) and 28 min (74 empty bands) on 16 vCPUs (AMD EPYC).", "Together these used 8.2 vCPU-hours."]}}